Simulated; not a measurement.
{"formula": "RuSi0.233Sc0.767", "space_group": "Pm-3m", "property": "random alloy", "of": {"alloy": "RuSi1-xScx", "x": 0.767}, "method": {"name": "r²SCAN on a special quasirandom cell of 60 atoms, at 0 K and without the entropy of mixing", "program": "The DFT code, and icet 4.0 for the arrangement", "known_error": "We have no test on such alloys, and in our tests on eight alloys of two metals, the mixing energy missed the measured or fitted one by 17 meV per atom on average, and by 48 in Cu–Au."}, "notes": ["Neither end member was found to have moments, and the cell was calculated without spin.", "The distances are means over each shared site's 8 nearest atoms."], "structure": {"cell": {"a": 3.127}, "sites": [["Ru", "1a", 0, 0, 0], [{"Si": 0.233, "Sc": 0.767}, "1b", 0.5, 0.5, 0.5]], "relaxed_in": "r²SCAN", "starting_structure": "one between the relaxed RuSi and ScRu, both begun in the structure of RuSi, which is a calculated one from the Materials Project"}, "values": {"mixing_energy_meV_per_atom": -43.0, "interaction_parameter_eV_per_shared_site": -0.48, "formation_energy_eV_per_atom": -0.623, "density_g_per_cm3": 7.71, "volume_Å3_per_atom": 15.29, "volume_above_vegards_law_percent": -0.1, "mean_nearest_neighbour_distances_Å": {"Ru–Si": 2.62, "Ru–Sc": 2.74}}, "ground_state": {"method": "r²SCAN", "program": "dft", "energy_above_hull_meV_per_atom": 25}, "notes_on_the_results": {"notes": ["Among measured and predicted phases the hull is of ScRu2 (P6_3/mmc), ScRuSi (P-62m) and ScRu (Pm-3m), and lies 68 meV per atom below the end members in this structure, from which the mixing energy is taken.", "The mixing energy takes the end members on the cell's own k-points, and would be −43.5 meV per atom with them on their usual meshes. In our tests on small cells of metals, the k-points left errors of up to 4 meV per atom in the mixing energy.", "The structure is the supercell's average, in RuSi's symmetry, and the atoms lie up to 0.27 Å from its sites. A learned potential took the relaxation's first steps, and DFT finished it.", "The formation energy is relative to hcp Ru, hcp Sc (ferromagnetic in r²SCAN, unlike the real metal; the moments lower that metal by about 40 meV per Sc atom) and diamond Si."]}, "run_times": {"this_property": ["r²SCAN single point, 16 runs: from 3 s (2 atoms, 500 k-points, spin-polarised) to 30 s (2 atoms, 3,600 k-points) on 4 vCPUs (AMD EPYC), summing to 2.2 min.", "r²SCAN single point (60 atoms, 120 k-points): 4.8 min on 16 vCPUs (Intel Xeon).", "r²SCAN relaxation, 7 runs (2 atoms): from 5 s (3,456 k-points, 4 steps) to 16 s (6,912 k-points, 4 steps) on 4 vCPUs, summing to 56 s.", "r²SCAN relaxation (60 atoms, 48 k-points, 7 steps): 5.5 min on 16 vCPUs (AMD EPYC).", "r²SCAN single point with band energies, 2 runs (2 atoms): 5 s (2,048 k-points, bands at 288 k-points) and 7 s (1,372 k-points, bands at 231 k-points) on 4 vCPUs (AMD EPYC).", "The learned potential PET-MAD, first guess at the structure, which DFT may not use (2 atoms): 11 s on 4 vCPUs (AMD EPYC).", "The learned potential PET-MAD, relaxations of the shaken end members, with the choice of their supercell (60 atoms): 25 s on 4 vCPUs (Intel Xeon).", "icet and the learned potential PET-MAD, search for a special quasirandom structure, and its relaxation to start DFT from (60 atoms): 29 s on 4 vCPUs (Intel Xeon).", "Together these used 3.1 vCPU-hours.", "Its runs, timed or not, include those on its pure end members."]}}